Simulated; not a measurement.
{"formula": "Sr2Zn2In", "space_group": "Cmmm", "property": "Bader charges", "method": {"name": "r²SCAN, with Bader's analysis of the density", "program": "our DFT code", "known_error": "In our tests on over 100 crystals, our DFT code's and VASP's mean charges of an element differed by 0.01 e in the median, and by about 0.3 e at most, in perchlorates, where our DFT code's match a calculation with all the electrons."}, "notes": ["A Bader charge is not an oxidation state: in a salt it's usually smaller, and in an alloy it also counts how the atoms share the space.", "Our own script averages the atoms' charges, and gives any maximum of the density on a bond between two like atoms of a non-metal or metalloid to those atoms.", "Electrons between the atoms, as in an electride, count as an atom's unless the density has a maximum there."], "caution": "The crystal's structure or ground state is in some doubt; see the notes after the results.", "structure": {"cell": {"a": 4.481, "b": 14.988, "c": 4.184}, "sites": [["Sr", "4i", 0, 0.1239, 0], ["Zn", "4j", 0, 0.2935, 0.5], ["In", "2c", 0.5, 0, 0.5]], "relaxed_in": "r²SCAN", "starting_structure": "a calculated one from the Alexandria database"}, "values": {"mean_charges_e": {"Sr": 1.3, "Zn": -0.71, "In": -1.19}, "mean_basin_volumes_Å3": {"Sr": 21.2, "Zn": 27.1, "In": 43.7}}, "ground_state": {"method": "r²SCAN", "program": "our DFT code", "energy_above_hull_meV_per_atom": 27, "magnetic_order": "none"}, "notes_on_the_results": {"notes": ["The remaining notes are on the crystal's structure and ground state.", "Another structure of this formula, one from Alexandria in space group C2/c, lies 22 meV per atom below the crystal."]}, "run_times": {"this_property": ["Our DFT code, r²SCAN single point with Bader charges (5 atoms, 672 k-points): 16 s on 4 vCPUs (AMD EPYC)."]}}